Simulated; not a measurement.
{"formula": "Ba3Ga3TaSi2O14", "space_group": "P321", "property": "phonon spectrum", "method": {"name": "harmonic phonons by finite displacements in r²SCAN", "program": "The DFT code for the forces and phonopy 4.13 for the interpolation, with our own scripts for the force constants and sums", "known_error": "In our tests of r²SCAN on insulators without moments, the highest optical frequency at Γ, without any longitudinal shift, was typically 1.3% from the measured one (91 crystals) and the entropy at 298 K 1.2% (62), with nine in ten within about 6 and 4%, but one soft polar mode was 30% too low."}, "notes": ["The force constants are from frozen waves at 4 distinct wavevectors, on a superlattice that is at least 10 Å across.", "The LO–TO splitting is from Born charges and ε∞ found by perturbation theory with r²SCAN.", "The optical frequencies at Γ are without the shift of the longitudinal modes.", "The sums over the modes are given whether or not the crystal survives to each temperature, and leave out anharmonicity and thermal expansion.", "An instability between the calculated wavevectors could be missed, as could a weak one to a uniform strain.", "The Debye temperature is that of a Debye spectrum with the same mean frequency, and can lie far from the usual one, which rests on the sound waves.", "The dispersion's lines are in the reciprocal axes of the conventional cell, and run from Γ up to the wave that doubles the primitive cell. A point with * is interpolated, which is least sure for the lowest branches, and can make a real mode imaginary. At ζ = 0 the longitudinal modes have their shift for that direction.", "The values leave out spin–orbit coupling.", "The remaining notes are on the crystal's structure and ground state.", "In a wide-gap oxide of Ti, V, Nb, Ta, Mo or W, the gap in r²SCAN is typically 0 to 15% below the measured edge of absorption, by our tests."], "values": {"has_imaginary_modes": false, "highest_frequency_cm-1": 1033, "optical_frequencies_at_gamma_cm-1": [81, 86, 87, 87, 94, 94, 97, 108, 108, 127, 129, 129, 145, 145, 151, 176, 176, 190, 196, 196, 202, 226, 226, 226, 230, 240, 249, 249, 278, 288, 288, 302, 302, 318, 318, 330, 407, 407, 424, 424, 458, 458, 473, 485, 485, 509, 523, 523, 562, 562, 573, 577, 627, 672, 672, 692, 692, 819, 870, 870, 889, 894, 929, 929, 986, 998], "highest_longitudinal_frequency_at_gamma_cm-1": 1028, "frequencies_at_zone_boundary_cm-1": {"M": [52, 54, 57, 73, 77, 80, 90, 91, 95, 103, 109, 115, 117, 128, 133, 143, 144, 162, 165, 184, 190, 193, 200, 205, 206, 222, 226, 240, 249, 253, 264, 266, 290, 297, 301, 307, 314, 321, 342, 410, 412, 426, 446, 454, 463, 485, 497, 506, 507, 526, 543, 552, 553, 576, 576, 624, 679, 689, 692, 707, 818, 869, 890, 892, 904, 925, 958, 991, 994], "L": [57, 73, 76, 77, 88, 89, 96, 98, 99, 102, 109, 117, 126, 127, 131, 138, 142, 157, 173, 178, 178, 182, 194, 200, 205, 209, 215, 215, 229, 231, 248, 277, 290, 297, 305, 311, 329, 334, 342, 414, 415, 433, 442, 452, 458, 474, 479, 492, 514, 526, 528, 530, 531, 580, 593, 662, 663, 666, 699, 710, 838, 871, 884, 888, 900, 915, 932, 1011, 1018], "A": [74, 74, 79, 79, 85, 87, 93, 93, 105, 110, 117, 117, 119, 119, 138, 138, 140, 166, 166, 175, 177, 177, 189, 198, 198, 207, 216, 216, 225, 226, 265, 285, 286, 286, 318, 318, 329, 329, 338, 407, 407, 430, 430, 454, 473, 473, 486, 486, 507, 527, 527, 534, 534, 566, 605, 663, 663, 695, 695, 706, 840, 870, 870, 889, 896, 923, 923, 1007, 1033]}, "dispersion_cm-1": {"(ζ, 0, 0)": {"ζ = 0": [0, 0, 0, 81, 86, 87, 87, 94, 94, 97, 108, 113, 127, 129, 135, 145, 146, 151, 176, 186, 190, 196, 202, 218, 226, 226, 228, 230, 240, 249, 249, 278, 288, 294, 302, 309, 318, 330, 332, 407, 412, 424, 457, 458, 463, 473, 485, 508, 509, 523, 528, 562, 565, 573, 577, 627, 672, 689, 692, 715, 819, 870, 889, 894, 900, 929, 957, 986, 998], "ζ = 1/4*": [32, 35, 53, 73, 82, 85, 88, 91, 93, 102, 106, 111, 123, 126, 134, 145, 148, 152, 180, 185, 188, 195, 198, 212, 214, 224, 229, 231, 243, 252, 258, 274, 289, 297, 304, 306, 316, 322, 339, 408, 412, 425, 451, 455, 463, 480, 490, 508, 508, 524, 534, 558, 561, 574, 577, 626, 675, 689, 692, 712, 819, 869, 889, 893, 902, 927, 958, 988, 997], "ζ = 1/2": [52, 54, 57, 73, 77, 80, 90, 91, 95, 103, 109, 115, 117, 128, 133, 143, 144, 162, 165, 184, 190, 193, 200, 205, 206, 222, 226, 240, 249, 253, 264, 266, 290, 297, 301, 307, 314, 321, 342, 410, 412, 426, 446, 454, 463, 485, 497, 506, 507, 526, 543, 552, 553, 576, 576, 624, 679, 689, 692, 707, 818, 869, 890, 892, 904, 925, 958, 991, 994]}, "(ζ, ζ, 0)": {"ζ = 0": [0, 0, 0, 81, 86, 87, 87, 94, 94, 97, 108, 113, 127, 129, 135, 145, 146, 151, 176, 186, 190, 196, 202, 218, 226, 226, 228, 230, 240, 249, 249, 278, 288, 294, 302, 309, 318, 330, 332, 407, 412, 424, 457, 458, 463, 473, 485, 508, 509, 523, 528, 562, 565, 573, 577, 627, 672, 689, 692, 715, 819, 870, 889, 894, 900, 929, 957, 986, 998], "ζ = 1/3*": [47, 47, 53, 74, 77, 77, 90, 98, 98, 111, 111, 118, 120, 130, 130, 149, 149, 151, 153, 179, 179, 197, 202, 202, 219, 219, 238, 238, 243, 260, 260, 265, 287, 294, 305, 305, 317, 317, 343, 411, 411, 425, 449, 449, 461, 486, 504, 504, 506, 526, 548, 549, 549, 576, 576, 624, 687, 687, 696, 696, 818, 867, 891, 891, 916, 916, 958, 992, 992], "ζ = 1/2": [52, 54, 57, 73, 77, 80, 90, 91, 95, 103, 109, 115, 117, 128, 133, 143, 144, 162, 165, 184, 190, 193, 200, 205, 206, 222, 226, 240, 249, 253, 264, 266, 290, 297, 301, 307, 314, 321, 342, 410, 412, 426, 446, 454, 463, 485, 497, 506, 507, 526, 543, 552, 553, 576, 576, 624, 679, 689, 692, 707, 818, 869, 890, 892, 904, 925, 958, 991, 994]}, "(0, 0, ζ)": {"ζ = 0": [0, 0, 0, 86, 87, 87, 91, 94, 94, 97, 108, 108, 128, 129, 129, 145, 145, 165, 176, 176, 190, 196, 196, 202, 226, 226, 230, 238, 249, 249, 275, 288, 288, 289, 302, 302, 318, 318, 330, 407, 407, 424, 424, 458, 458, 474, 485, 485, 509, 523, 523, 562, 562, 577, 594, 672, 672, 692, 692, 723, 819, 870, 870, 890, 894, 929, 929, 998, 1028], "ζ = 1/4*": [48, 51, 80, 81, 86, 88, 91, 92, 96, 104, 111, 112, 119, 120, 135, 139, 149, 165, 165, 169, 182, 192, 197, 202, 206, 220, 225, 227, 234, 239, 270, 284, 287, 288, 306, 319, 319, 327, 334, 405, 409, 428, 429, 460, 463, 470, 480, 489, 509, 522, 525, 546, 553, 569, 601, 666, 668, 692, 696, 714, 831, 869, 871, 889, 895, 926, 927, 1003, 1030], "ζ = 1/2": [74, 74, 79, 79, 85, 87, 93, 93, 105, 110, 117, 117, 119, 119, 138, 138, 140, 166, 166, 175, 177, 177, 189, 198, 198, 207, 216, 216, 225, 226, 265, 285, 286, 286, 318, 318, 329, 329, 338, 407, 407, 430, 430, 454, 473, 473, 486, 486, 507, 527, 527, 534, 534, 566, 605, 663, 663, 695, 695, 706, 840, 870, 870, 889, 896, 923, 923, 1007, 1033]}}, "density_of_states": {"bin_width_cm-1": 100, "percent_of_modes": [13, 20, 16, 7, 13, 10, 6, 2, 7, 4, 2]}, "mean_frequency_cm-1": 385, "mean_frequency_by_element_cm-1": {"Ba": 105, "Ga": 249, "Ta": 172, "Si": 587, "O": 461}, "debye_temperature_of_the_mean_frequency_K": 739, "widest_gap_cm-1": 95, "branch_groups": [{"branches": 39, "range_cm-1": [0, 344], "kinetic_energy_percent": {"O": 46, "Ba": 23, "Ga": 19}}, {"branches": 2, "range_cm-1": [405, 416], "kinetic_energy_percent": {"O": 96}}, {"branches": 8, "range_cm-1": [424, 514], "kinetic_energy_percent": {"O": 87}}, {"branches": 6, "range_cm-1": [522, 605], "kinetic_energy_percent": {"O": 66, "Si": 25}}, {"branches": 5, "range_cm-1": [624, 723], "kinetic_energy_percent": {"O": 92}}, {"branches": 1, "range_cm-1": [818, 840], "kinetic_energy_percent": {"O": 95}}, {"branches": 6, "range_cm-1": [867, 958], "kinetic_energy_percent": {"O": 77, "Si": 22}}, {"branches": 2, "range_cm-1": [986, 1033], "kinetic_energy_percent": {"O": 56, "Si": 44}}], "zero_point_energy_meV_per_atom": 71.7, "vibrational_free_energy_meV_per_atom": {"50 K": 71, "100 K": 69, "200 K": 59, "298 K": 41, "600 K": -49, "1000 K": -222}, "vibrational_entropy_J_per_K_mol_atoms": {"50 K": 1.8, "100 K": 6.1, "200 K": 14.2, "298 K": 20.8, "600 K": 35.3, "1000 K": 47.3}, "isochoric_heat_capacity_J_per_K_mol_atoms": {"50 K": 3.8, "100 K": 8.7, "200 K": 14.8, "298 K": 18.4, "600 K": 22.6, "1000 K": 24.0}, "isochoric_specific_heat_at_298_K_J_per_g_K": 0.39, "mean_on_site_force_constant_N_per_m": {"Ba": 108, "Ga": 359, "Ta": 485, "Si": 732, "O": 263}, "rms_displacement_along_one_axis_at_298_K_Å": {"Ba": 0.085, "Ga": 0.072, "Ta": 0.069, "Si": 0.071, "O": 0.097}, "rms_displacement_along_one_axis_at_0_K_Å": {"Ba": 0.037, "Ga": 0.037, "Ta": 0.029, "Si": 0.042, "O": 0.059}, "rms_displacement_by_axis_at_298_K_Å": {"Ba": {"c": 0.087, "perpendicular to c": 0.084}, "Ga": {"c": 0.07, "perpendicular to c": 0.074}, "Ta": {"c": 0.065, "perpendicular to c": 0.071}, "Si": {"c": 0.07, "perpendicular to c": 0.072}, "O": {"c": 0.091, "perpendicular to c": 0.099}}}, "structure": {"cell": {"a": 8.538, "c": 5.195}, "sites": [["Ba", "3e", 0.4311, 0, 0], ["Ga", "3f", 0.7441, 0, 0.5], ["Ta", "1a", 0, 0, 0], ["Si", "2d", "1/3", "2/3", 0.4808], ["O", "2d", "1/3", "2/3", 0.7878], ["O", "6g", 0.1074, 0.2171, 0.7741], ["O", "6g", 0.176, 0.7014, 0.3553]], "relaxed_in": "r²SCAN", "starting_structure": "a measured one from the Crystallography Open Database"}, "ground_state": {"method": "r²SCAN", "program": "dft", "energy_above_hull_meV_per_atom": 0, "magnetic_order": "none"}, "notes_on_the_results": {"notes": ["The zone's boundary is listed only where a wave doubles the cell. The softest mode there has 39% of its kinetic energy on Ta, 33% on O and 18% on Ga. O moves furthest."]}, "run_times": {"this_property": ["r²SCAN single point (23 atoms, 72 k-points): 34 s on 4 vCPUs (AMD EPYC).", "r²SCAN single point, 109 runs: from 13 s to 50 s (both of those: 23 atoms, 72 k-points) on 16 vCPUs, summing to 51 min.", "r²SCAN DFPT permittivity and Born charges with their ground state (23 atoms, 36 k-points, further k-points of its own for the field's response): 25 s on 16 vCPUs (AMD EPYC).", "phonopy, phonon spectrum and thermal properties from given force constants (23 atoms): 6 s on 4 vCPUs (AMD EPYC).", "phonopy, phonon density of states from given force constants (23 atoms): 3 s on 4 vCPUs (AMD EPYC).", "phonopy, phonon dispersion from given force constants (23 atoms): 2 s on 4 vCPUs (AMD EPYC).", "Together these used 14 vCPU-hours."]}}